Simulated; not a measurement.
{"formula": "KNa2AuO2", "space_group": "Pnnm", "property": "effective masses", "method": {"name": "r²SCAN without spin–orbit coupling or phonons, as the bare bands' conductivity masses, averaged over each edge's carriers at 300 K", "program": "The DFT code and BoltzTraP2 26.3.1", "known_error": "We have no test on bands as narrow as its holes', whose masses depend strongly on the functional, and whose real carriers often hop as small polarons, while in our tests the electrons' masses of 12 semiconductors were 8% off HSE06's."}, "notes": ["A carrier's mass is the harmonic mean over directions.", "The distance to the next band is the least at one k-point, among the states within 0.1 eV of the edge.", "Spin–orbit coupling on its heavy atoms can change the masses markedly.", "Coordinates of k are in the reciprocal axes of the conventional cell.", "The remaining notes are on the crystal's structure and ground state.", "In our tests on compounds of Rh, Ir, Pd, Pt or Au with oxygen or a halogen, the gap in r²SCAN was typically 30 to 50% narrower than HSE06's, which may itself be too wide.", "With spin–orbit coupling a gap in r²SCAN is usually too narrow, so it needn't be nearer the real one than the gap without."], "values": {"electron_mass_mₑ": 1.5, "electron_masses_by_direction_mₑ": {"along c": 1.4, "along a": 1.4, "along b": 1.9}, "electron_density_of_states_mass_mₑ": 2.7, "effective_density_of_conduction_states_at_300_K_per_cm3": 1.1e+20, "conduction_bottom_at": "near k = (0.17, 0, 0)", "distance_to_the_next_conduction_band_eV": 0.15, "hole_mass_mₑ": 12, "hole_masses_by_direction_mₑ": {"along c": 7.0, "along a": 12, "along b": 34}, "hole_density_of_states_mass_mₑ": 17, "effective_density_of_valence_states_at_300_K_per_cm3": 1.7e+21, "valence_top_at": "zone-boundary point k = (0.5, 0.5, 0)", "distance_to_the_next_valence_band_eV": 0.0}, "structure": {"cell": {"a": 5.476, "b": 10.006, "c": 3.914}, "sites": [["K", "2a", 0, 0, 0], ["Na", "4g", 0.4104, 0.2304, 0], ["Au", "2c", 0, 0.5, 0], ["O", "4g", 0.249, 0.6477, 0]], "relaxed_in": "r²SCAN", "starting_structure": "a measured one from the Crystallography Open Database"}, "ground_state": {"method": "r²SCAN", "program": "dft", "energy_above_hull_meV_per_atom": 0, "magnetic_order": "none"}, "notes_on_the_results": {"notes": ["Two bands meet at the valence top."]}, "run_times": {"this_property": ["r²SCAN single point with band energies, 2 runs (12 atoms, 48 k-points): 9 s (bands at 2 k-points) and 16 s (bands at 54 k-points) on 4 vCPUs (AMD EPYC).", "r²SCAN single point with band energies, 5 runs (12 atoms, 48 k-points): from 8 s (bands at 191 k-points) to 13 s (bands at 320 k-points) on 16 vCPUs (AMD EPYC), summing to 54 s.", "BoltzTraP2, band interpolation and Boltzmann transport (12 atoms, 6 bands, 742 irreducible k-points): 19 s on 4 vCPUs (AMD EPYC).", "Together these used 17 vCPU-minutes."]}}